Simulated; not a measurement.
{"formula": "Ag2CdGeTe2Se2", "space_group": "Fmm2", "property": "point defect", "of": {"defect": "Se vacancy"}, "method": {"name": "r²SCAN+rVV10 supercell at one k-point, searched from several starting structures in PBEsol, corrected for its size, and set against HSE06's band edges", "program": "VASP 6.6.1, with our DFT code for the band edges and the permittivity, and pydefect 0.10.1 for the correction", "known_error": "Seven anion vacancies' levels were 0.6 eV from measured ones on average; formation energies were 0.5 eV off for Schottky and Frenkel pairs, nearly all in halides, and a like calculation of neutral oxygen vacancies was 0.8 eV off; those tests had no host whose gap r²SCAN closes."}, "notes": ["The remaining notes are on the crystal's structure and ground state.", "r²SCAN+rVV10 puts Cu's and Ag's filled d levels too high, so such a compound's gap is typically 0.6 to 1.1 eV too narrow, and can close."], "caution": "Some of these results are doubtful; see the notes after them.", "values": {"host_band_gap_eV": 0.48, "stable_charges": [0], "further_charges_may_be_stable": true, "transition_levels": [], "formation_energy_with_fermi_level_at_valence_band_top_eV": {"0": 1.51}, "formation_energy_with_fermi_level_in_mid_gap_eV": 1.51, "growth_for_these_energies": {"favours_the_defect": "most", "chemical_potentials_from_elements_at_0_K_eV": {"Se": -0.41}, "in_equilibrium_with": ["the phases into which the crystal would decompose, in its place", "elemental Te", "solid GeTe from Alexandria", "solid Cd₂GeSe₄ (structure by analogy)", "solid CdSe from the Materials Project"]}, "opposite_growth": {"chemical_potentials_from_elements_at_0_K_eV": {"Se": -0.38}, "in_equilibrium_with": ["the phases into which the crystal would decompose, in its place", "elemental Te", "solid GeTe from Alexandria", "solid GeSe₂ from the Materials Project"], "adds_to_formation_energy_eV": 0.02}}, "structure": {"cell": {"a": 8.509, "b": 8.783, "c": 12.304}, "sites": [["Ag", "8b", 0.25, 0.25, 0], ["Cd", "4a", 0, 0, 0.228], ["Ge", "4a", 0, 0, 0.7314], ["Te", "8c", 0, 0.2349, 0.8582], ["Se", "8d", 0.2265, 0, 0.6141]], "relaxed_in": "r²SCAN+rVV10", "starting_structure": "a calculated one from the Open Quantum Materials Database"}, "ground_state": {"method": "r²SCAN+rVV10", "program": "our DFT code", "energy_above_hull_meV_per_atom": 44, "magnetic_order": "none"}, "notes_on_the_results": {"notes": ["Charges from +2 to 0 were calculated, in a supercell of 48 atoms whose images lie 11.5 Å apart. There, at one mean-value k-point, away from Γ, VASP relaxed six defect structures with PBEsol, and then, with r²SCAN+rVV10, the best at each charge that the defect held. A relaxation stops, often at its first step in the second functional, once it is predicted to gain under 4 meV more in the first or 8 meV in the second, and that gain is counted. One that runs out of steps may have up to 50 meV left. The size correction (after Kumagai and Oba) uses a static permittivity taken as 10.9 to 13.5 by axis. In our DFT code's perturbation theory with r²SCAN a polar vibration is too near zero in frequency to fix the permittivity, and that vibration is taken as real and very soft. That functional gives this crystal next to no gap, so the permittivity is a rough one, from a coarse k-mesh that avoids the points of high symmetry.", "Aligned by the mean electrostatic potential, HSE06's valence-band top lies 0.25 eV below r²SCAN+rVV10's, and its conduction-band bottom 0.20 eV above r²SCAN+rVV10's, whose gap is 0.02 eV with the supercell's settings. Since its bands meet or nearly do, r²SCAN+rVV10's edges needn't be the same states as HSE06's, so whatever rests on them is rough. Spin–orbit coupling is left out, and may narrow that gap by up to a few tenths of an eV. Unless it is said below, a deep level stays put while those edges move, so its depth changes by that edge's shift.", "The defect is neutral at every Fermi level, with no level in the gap.", "At a charge of 0, its nearest Ge (at first 2.41 Å away) moves about 0.5 Å inwards, its 2 nearest Ag (at first 2.61 Å away) move about 0.7 Å outwards, and its nearest Cd (at first 2.72 Å away) moves about 0.95 Å outwards.", "These energies put the crystal 44 meV per atom above its competing phases of other formulas, so it is taken as level with them, which narrows the chemical potentials' range or fixes them.", "No run was made at a negative charge, since the search stops where PBEsol shows no level of the defect's own for more electrons, so such a state isn't ruled out."]}, "run_times": {"this_property": ["Our DFT code, r²SCAN single point, 2 runs (8 atoms): 11 s (45 k-points) and 34 s (400 k-points) on 4 vCPUs (AMD EPYC).", "Our DFT code, r²SCAN single point with band energies, 2 runs (8 atoms, 200 k-points): 22 s (bands at 193 k-points) and 29 s (bands at 550 k-points) on 16 vCPUs (AMD EPYC).", "Our DFT code, r²SCAN single point with band energies, 3 runs (8 atoms): from 13 s (75 k-points, bands at 4 k-points) to 33 s (200 k-points, bands at 15 k-points) on 4 vCPUs, summing to 60 s.", "Our DFT code, HSE06 single point with band energies, 2 runs (8 atoms, 75 k-points): 2.1 min (bands at 3 k-points) and 2.1 min (bands at 4 k-points) on 16 vCPUs (AMD EPYC).", "Our DFT code, HSE06 single point (8 atoms, 75 k-points): 89 s on 16 vCPUs (AMD EPYC).", "Our DFT code, r²SCAN DFPT permittivity and Born charges with their ground state (8 atoms, 32 k-points): 9.0 min on 4 vCPUs (AMD EPYC).", "Our DFT code, r²SCAN DFPT Γ-point phonons with their ground state (8 atoms, 32 k-points): 14 min on 16 vCPUs (AMD EPYC).", "pydefect, finite-size charge corrections, 3 runs: 2 to 3 s each on 4 vCPUs (AMD EPYC), summing to 7 s.", "Its runs, timed or not, include those on the perfect crystal, and any on an element, but not those behind its hull of competing phases."]}}